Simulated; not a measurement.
{"formula": "Sr2TiTaO6", "space_group": "P-1", "property": "band gap", "method": {"name": "HSE06, without phonons or spin–orbit coupling, but for the values that name the coupling", "program": "dft", "known_error": "In our tests on seven magnetic oxides of Ti or V, HSE06's gap was 0.9 to 2.2 eV wider than the measured one."}, "notes": ["Whether the gap is direct is judged in the zone of the magnetic cell, which is twice as large as the crystal's primitive cell and folds its bands.", "HSE06 can hold up moments and open a false gap in a compound that is really a metal, as many with one d electron or a mixed valence are.", "That is with the moments along c, and is only an estimate, since a magnet's band edges may be other states in the two methods.", "The remaining notes are on the crystal's structure and ground state.", "r²SCAN+U can choose the wrong magnetic order, or give one to a crystal that really has none.", "A U can give moments to a compound with one d electron that really has none, as it does the metal SrVO₃, and VO₂, whose ions really pair.", "With a U, an order of the d orbitals can distort a crystal far more than it really does."], "structure": {"cell": {"a": 5.579, "b": 5.627, "c": 5.638, "alpha": 119.51, "beta": 90.93, "gamma": 118.82}, "sites": [["Sr", "2i", 0.252, 0.5034, 0.7491], ["Ti", "1a", 0, 0, 0], ["Ta", "1f", 0.5, 0, 0.5], ["O", "2i", 0.1977, 0.9722, 0.2742], ["O", "2i", 0.2652, 0.5108, 0.2784], ["O", "2i", 0.2997, 0.0144, 0.7887]], "relaxed_in": "r²SCAN+U (U = 1.4 eV on Ti)", "starting_structure": "a calculated one from the Alexandria database"}, "values": {"band_gap_eV": 1.36, "gap_type": "indirect", "least_direct_gap_eV": 1.57, "band_gap_with_spin_orbit_eV": 1.31, "sizes_of_the_largest_moments_within_atomic_spheres_μB": {"Ti": 0.66}}, "ground_state": {"method": "r²SCAN+U", "program": "dft", "energy_above_hull_meV_per_atom": 0, "band_gap_eV": 0.62, "band_gap_with_spin_orbit_eV": 0.57, "magnetic_order": "antiferromagnetic"}, "notes_on_the_results": {"notes": ["The gap with spin–orbit coupling is HSE06's, less the 0.05 eV that the coupling takes from the gap in r²SCAN+U on this structure.", "The remaining notes are on the crystal's structure and ground state.", "The crystal's relaxation began in space group Fm-3m with 10 atoms in the primitive cell, and didn't keep that symmetry."]}, "run_times": {"this_property": ["HSE06 single point with band energies (20 atoms, 36 k-points, bands at 8 k-points, spin-polarised): 1.7 min on 16 vCPUs (AMD EPYC)."]}}